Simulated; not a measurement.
{"reaction": "[Hf(C₆H₄O₂)(OH)₂(H₂O)₂] + C₆H₆O₂ ⇌ [Hf(C₆H₄O₂)₂(H₂O)₃] + H₂O", "what": "Exchange of hydroxide, oxide or water for C₆H₆O₂, to give Hf(IV) with 2 × catecholate, at a net charge of 0", "ligand": {"name": "catecholate", "as_a_neutral_molecule": "C₆H₆O₂", "SMILES_without_its_movable_protons,_and_with_its_donors_numbered": "[O-:1]c1ccccc1[O-:2]"}, "about": "An equilibrium in water at 25 °C and infinite dilution, of the sort that decides what wet etches, cleans and polishes dissolve and keep in solution. A complex here has one central atom, and is given in its lowest form found, with whatever number of bound waters that has. Ions and ligands are crossed to fill series, so many of these species would really precipitate, polymerise or react further, or form too slowly to be seen, and none of that is considered.", "series": ["Exchange of hydroxide, oxide or water for C₆H₆O₂, to give M(IV) with 2 × catecholate, at a net charge of 0", "Exchange of hydroxide, oxide or water for L, with a charge of 0, to give Hf(IV) with 2 × L, at a net charge of 0", "Exchange of hydroxide, oxide or water for C₆H₆O₂, to give Hf(IV) with n × catecholate, at a net charge of 0", "Exchange of hydroxide, oxide or water for C₆H₆O₂, to give Hf(IV) with 2 × catecholate, at a net charge of q"], "method": {"solvent": "There are two models of the water, both inside a continuum. The fuller one gives each solute 12 explicit outer waters, beyond any that are bound to its centre. The other has no outer waters. The continuum has no hydrogen bonds, and hydrates small or highly charged ions too weakly, so without outer waters a reaction that neutralises charge is often too favourable by many powers of ten.", "structures": "The learned potential OrbMol-v2, with a cheap continuum and corrections from DFT, searched the number of bound waters, the donors, the protons' places, the shape and the conformation. The lowest forms were then relaxed in B3LYP-D4 by PySCF, in C-PCM water with SMD's radii, with def2-SVP on H to F, def2-TZVP on heavier atoms (less the main groups' f functions), and diffuse functions on N, chalcogens and halogens. They were ranked by their free energy in ωB97M-V, the main method, less 8 kJ/mol for each bound water, which is our estimate of its gain from outer waters. The lowest was given outer waters, as were any close second and any likely form with one or two more bound waters, which may last only among outer ones. The lowest of those was then taken, by that method and the potential's vibrations, or by DFT's own where those were in doubt. It's used in every method. The model with no outer waters uses the form from which that cluster was begun, which needn't be its own lowest. Except under its clusters, a species is described below as it is with no outer waters.", "outer_waters": "The learned potential searched about 250 arrangements of the outer waters on that form, and B3LYP-D4 relaxed the whole of the likeliest cluster in which the solute keeps its protons and ligands. Its vibrations are from one-sided differences of DFT's forces, less the potential's estimate of their anharmonic error. A solute X has the chemical potential of X(H₂O)₁₂, less that of (H₂O)₁₂ at a twelfth of the liquid's concentration. One minimum so stands for the liquid's many arrangements. Bound waters may come off as it relaxes, which leaves more than 12 outer ones, and those further ones are subtracted at water's own chemical potential. The solute's conformation isn't searched again among the waters, so it may keep an inner hydrogen bond that they would really open. A free ligand, or an ion with only water's ligands, usually has the mean of two or three independent searches. Any CCSD(T) value with outer waters is ωB97M-V's, plus what CCSD(T) changes in the reaction without them, in which each proton is for this counted as H₃O⁺ less H₂O. There is none if a species has another form among the waters.", "free_energies": "All methods share the terms for nuclear motion: a rigid rotor with B3LYP-D4's unscaled harmonic vibrations, from differences of its forces, with Grimme's free-rotor entropy for modes under about 100 cm⁻¹. Small imaginary wavenumbers, which waters' nearly free turns often give, count as real. The terms include the spin's multiplicity and the symmetry number, which for a complex and its clusters is that of its donors on the nearest ideal polyhedron, halved if it's chiral and its ligand isn't. A linear complex has the whole molecule's, if that is larger. Other forms, conformers and orbital degeneracy aren't counted. Solutes are at 1 mol/L, and water is the pure liquid.", "stand_ins": "So it searched again, with a closed-shell element standing in for the centre, for the outer waters of [Hf(C₆H₄O₂)(OH)₂(H₂O)₂], and for the outer waters of [Hf(C₆H₄O₂)₂(H₂O)₃]. DFT relaxed both results with the real element, and the second was taken if it was clearly lower or a new form.", "energies": "Final energies are single points by PySCF, in the def2-TZVPD basis with density fitting, in SMD's continuum of water at 25 °C, with SMD18's radii for Br and I and at least 2 Å for each metal. Elements past Kr have def2's scalar-relativistic core potentials, and there is no other relativity, no spin–orbit coupling and no counterpoise correction. The second continuum is C-PCM, with 1.2 times the van der Waals radii (1.32 Å for H, and at least 2.4 Å for metals) and no surface tensions. The values in a vacuum are on the same structures. There most ions with two or more negative charges don't bind their last electrons, which only the basis holds in.", "water": "With outer waters, a water molecule's chemical potential is the step from (H₂O)₁₂ to (H₂O)₁₃, by the means of about 16 searches of each. Without them, it's that of one molecule in the continuum, at 55.34 mol/L.", "properties": "Charges, spins and Wiberg's bond orders are of ωB97M-V's orbitals in SMD, in intrinsic atomic orbitals that are built on the free atoms' Hartree–Fock orbitals. The frontier levels are that calculation's too, where the lowest empty one is often a diffuse state, and the dipole is about the centre of mass.", "tests": "Of 464 species that were searched again with twice the starts, 13 came out over 14 kJ/mol lower with outer waters, which is 2.5 powers of ten in a constant, and 13 as much higher. The largest fall was 25 kJ/mol. Of 925 searches of outer waters on ions that had several, 1 ended over 25 kJ/mol above their middle one, or the lower of two. Such a stray is left out, but wouldn't be noticed in a complex with a ligand, which nearly always has only one. In 189 reactions with no outer waters, ωB97M-V/def2-QZVPPD was 2.9 kJ/mol from the main method on average (4.2% of their free energies' mean size). In 189 reactions with no outer waters, ωB97M-V by Psi4 was 0.9 kJ/mol from the main method on average (1.3% of their free energies' mean size).", "runs": "The runs below include those on rival forms, whose warnings needn't apply to the forms that are used."}, "results": [{"model": "with 12 outer waters", "equation": "[Hf(C₆H₄O₂)(OH)₂(H₂O)₂] + C₆H₆O₂ ⇌ [Hf(C₆H₄O₂)₂(H₂O)₃] + H₂O", "known_error": "We found too few measured constants of this sort to check it. As a rough guide, this is the check of our binding constants. Against 553 binding constants that were measured, or follow from measured constants, ωB97M-V's values with 12 outer waters were 2.5 powers of ten off on average (50% of their mean size), with a mean error of +1.8.", "scatter": "Independent searches of one solute's outer waters scatter by about 6 kJ/mol, which here is a standard deviation of about 1.5 in the value.", "log₁₀ K of exchange": {"ωB97M-V": 6.9, "PBE0-D3(BJ)": 6.2, "r²SCAN-D4": 6.7}, "agreement": "The 3 methods agree in sign, and span 0.7, or 10% of ωB97M-V's value. They share the structures and the model of the water, whose errors aren't in that spread."}, {"model": "with no outer waters", "equation": "[Hf(C₆H₄O₂)(OH)₂(H₂O)₂] + C₆H₆O₂ ⇌ [Hf(C₆H₄O₂)₂(H₂O)₃] + H₂O", "known_error": "We found too few measured constants of this sort to check it. As a rough guide, this is the check of our binding constants. Against 553 binding constants that were measured, or follow from measured constants, ωB97M-V's values with no outer waters were 9.3 powers of ten off on average (185% of their mean size), with a mean error of +9.3.", "log₁₀ K of exchange": {"ωB97M-V": 2.7, "PBE0-D3(BJ)": 2.0, "r²SCAN-D4": 3.1, "LC-ωPBE-D3(BJ)": 2.1}, "agreement": "The 4 methods agree in sign, and span 1.1, or 41% of ωB97M-V's value. They share the structures and the model of the water, whose errors aren't in that spread.", "in_another_continuum": {"ωB97M-V in C-PCM": 2.5}}], "free_energy's_parts_kJ_per_mol": {"ωB97M-V energy in a vacuum": -27.9, "ωB97M-V SMD solvation": -23.2, "B3LYP-D4 nuclear motion, with spin and symmetry": 35.9, "total with no outer waters": -15.3, "ωB97M-V change to the model with outer waters": -24.2, "total with 12 outer waters": -39.5}, "species": [{"species": "[Hf(C₆H₄O₂)(OH)₂(H₂O)₂]", "spin": "singlet", "coordination_number": 6, "shape": "distorted octahedral", "opposite_each_other": ["H₂O and OH", "H₂O and phenolic O of C₆H₄O₂", "OH and phenolic O of C₆H₄O₂"], "bonds_to_the_centre": [{"donor": "phenolic O of C₆H₄O₂", "B3LYP-D4_lengths_Å": [2.082, 2.112], "ωB97M-V_bond_orders": [0.65, 0.57]}, {"donor": "OH", "B3LYP-D4_lengths_Å": [2.004, 2.009], "ωB97M-V_bond_orders": [0.86, 0.85]}, {"donor": "H₂O", "B3LYP-D4_lengths_Å": [2.273, 2.315], "ωB97M-V_bond_orders": [0.34, 0.31]}], "ωB97M-V_charges_e": {"Hf": 1.74, "C₆H₄O₂": -1.2, "OH, on average": -0.47, "H₂O, on average": 0.2}, "most_positive_proton": {"on": "O", "ωB97M-V_charge_e": 0.448, "B3LYP-D4_bond_length_Å": 0.971}, "ωB97M-V_levels_eV": {"highest filled": -7.671, "lowest empty": 0.603}, "ωB97M-V_dipole_D": 14.54, "ωB97M-V_SMD_solvation_energy_kJ_per_mol": -200.7, "B3LYP-D4_zero_point_energy_kJ_per_mol": 415.5, "symmetry_number": 0.5, "searched": {"relaxations by the learned potential": 528, "constitutions ranked by DFT": 62, "forms that DFT began to relax": 12}, "other_forms": [{"form": "[Hf(C₆H₅O₂)(OH)₃(H₂O)₂]", "spin": "singlet", "shape": "octahedral", "donors": {"phenolic O of C₆H₅O₂": 1, "H₂O": 2, "OH": 3}, "the_ligands'_movable_protons_are_on": {"phenolic O": 1}, "free_energy_above_it_with_no_outer_waters_kJ_per_mol": {"ωB97M-V": 14.9, "PBE0-D3(BJ)": 13.7, "r²SCAN-D4": 12.4, "LC-ωPBE-D3(BJ)": 15.7}}], "forms_compared_with_outer_waters": {"about": "Each is from its own search, and as DFT left it. Their free energies are by ωB97M-V and the learned potential's vibrations, and are unsure by about 10 kJ/mol. ", "forms": [{"form": "[Hf(C₆H₄O₂)(OH)₂(H₂O)₂]", "spin": "singlet", "shape": "octahedral", "donors": {"phenolic O of C₆H₄O₂": 2, "OH": 2, "H₂O": 2}, "free_energy_kJ_per_mol": 0}, {"form": "[Hf(C₆H₅O₂)(OH)₃(H₂O)₂]", "spin": "singlet", "shape": "octahedral", "donors": {"phenolic O of C₆H₅O₂": 1, "H₂O": 2, "OH": 3}, "the_ligands'_movable_protons_are_on": {"phenolic O": 1}, "free_energy_kJ_per_mol": 12}]}, "its_clusters_with_outer_waters": [{"hydrogen_bonds_given_to_the_outer_waters": 4, "hydrogen_bonds_taken_from_them": 6, "ωB97M-V_charge_on_them_e": -0.04, "B3LYP-D4_bonds_to_the_centre_Å": {"phenolic O of C₆H₄O₂": [2.106, 2.115], "OH": [2.018, 2.058], "H₂O": [2.205, 2.262]}, "ωB97M-V_chemical_potential_less_that_with_no_outer_waters_kJ_per_mol": -30.9}]}, {"species": "C₆H₆O₂", "spin": "singlet", "the_ligands'_movable_protons_are_on": {"phenolic O": 2}, "most_positive_proton": {"on": "O", "ωB97M-V_charge_e": 0.426, "B3LYP-D4_bond_length_Å": 0.97}, "ωB97M-V_most_negative_donor's_charge_e": -0.57, "ωB97M-V_levels_eV": {"highest filled": -8.312, "lowest empty": 1.026}, "ωB97M-V_dipole_D": 3.54, "ωB97M-V_SMD_solvation_energy_kJ_per_mol": -33.1, "B3LYP-D4_zero_point_energy_kJ_per_mol": 284.4, "symmetry_number": 1, "searched": {"relaxations by the learned potential": 132, "constitutions ranked by DFT": 1, "forms that DFT began to relax": 2}, "its_clusters_with_outer_waters": [{"hydrogen_bonds_given_to_the_outer_waters": 2, "hydrogen_bonds_taken_from_them": 3, "ωB97M-V_charge_on_them_e": 0.05, "ωB97M-V_chemical_potential_less_that_with_no_outer_waters_kJ_per_mol": 5.6}, {"hydrogen_bonds_given_to_the_outer_waters": 2, "hydrogen_bonds_taken_from_them": 3, "ωB97M-V_charge_on_them_e": 0.03, "ωB97M-V_chemical_potential_less_that_with_no_outer_waters_kJ_per_mol": 10.7}, {"hydrogen_bonds_given_to_the_outer_waters": 2, "hydrogen_bonds_taken_from_them": 3, "ωB97M-V_charge_on_them_e": 0.04, "ωB97M-V_chemical_potential_less_that_with_no_outer_waters_kJ_per_mol": 4.7}]}, {"species": "[Hf(C₆H₄O₂)₂(H₂O)₃]", "spin": "singlet", "coordination_number": 7, "shape": "distorted pentagonal bipyramidal", "opposite_each_other": ["H₂O and phenolic O of C₆H₄O₂"], "bonds_to_the_centre": [{"donor": "phenolic O of C₆H₄O₂", "B3LYP-D4_lengths_Å": [2.058, 2.103, 2.111, 2.16], "ωB97M-V_bond_orders": [0.7, 0.63, 0.62, 0.53]}, {"donor": "H₂O", "B3LYP-D4_lengths_Å": [2.27, 2.276, 2.291], "ωB97M-V_bond_orders": [0.36, 0.34, 0.34]}], "ωB97M-V_charges_e": {"Hf": 1.74, "C₆H₄O₂, on average": -1.18, "H₂O, on average": 0.21}, "most_positive_proton": {"on": "O", "ωB97M-V_charge_e": 0.447, "B3LYP-D4_bond_length_Å": 0.972}, "ωB97M-V_levels_eV": {"highest filled": -7.624, "lowest empty": 0.594}, "ωB97M-V_dipole_D": 17.25, "ωB97M-V_SMD_solvation_energy_kJ_per_mol": -226.2, "B3LYP-D4_zero_point_energy_kJ_per_mol": 647.0, "symmetry_number": 1, "searched": {"relaxations by the learned potential": 264, "constitutions ranked by DFT": 32, "forms that DFT began to relax": 9}, "other_forms": [{"form": "[Hf(C₆H₄O₂)(C₆H₅O₂)(OH)(H₂O)₂]", "spin": "singlet", "shape": "pentagonal bipyramidal", "donors": {"phenolic OH of C₆H₅O₂": 1, "phenolic O of C₆H₅O₂": 1, "phenolic O of C₆H₄O₂": 2, "H₂O": 2, "OH": 1}, "the_ligands'_movable_protons_are_on": {"phenolic O, bound to the centre": 1}, "free_energy_above_it_with_no_outer_waters_kJ_per_mol": {"ωB97M-V": 2.8, "PBE0-D3(BJ)": 4.4, "r²SCAN-D4": 6.5, "LC-ωPBE-D3(BJ)": 0.7}}, {"form": "[Hf(C₆H₄O₂)(C₆H₅O₂)(OH)(H₂O)₃]", "spin": "singlet", "shape": "pentagonal bipyramidal", "donors": {"phenolic O of C₆H₅O₂": 1, "phenolic O of C₆H₄O₂": 2, "OH": 1, "H₂O": 3}, "the_ligands'_movable_protons_are_on": {"phenolic O": 1}, "free_energy_above_it_with_no_outer_waters_kJ_per_mol": {"ωB97M-V": 12.2, "PBE0-D3(BJ)": 11.8, "r²SCAN-D4": 11.5, "LC-ωPBE-D3(BJ)": 12.7}}], "B3LYP-D4_harmonic_wavenumbers_cm⁻¹": "20 28 43 62 76 101 109 126 139 146 154 167 201 212 218 240 253 258 263 267 278 281 298 322 328 331 339 349 467 467 485 522 530 542 552 570 582 583 584 604 612 626 644 757 759 764 764 816 826 872 874 874 878 945 946 986 988 1036 1037 1105 1105 1143 1144 1216 1220 1276 1283 1286 1292 1369 1374 1477 1477 1511 1515 1536 1537 1564 1620 1626 1628 1630 3167 3168 3175 3175 3182 3183 3192 3192 3739 3742 3743 3816 3830 3830", "B3LYP-D4_atoms_Å": "Hf 0.000 0.000 0.000; O -1.182 -1.796 0.204; C -1.191 -2.332 1.434; C -1.827 -3.529 1.782; C -1.772 -3.990 3.108; C -1.086 -3.263 4.085; C -0.442 -2.060 3.748; C -0.494 -1.596 2.434; O 0.083 -0.448 2.007; H -2.363 -4.093 1.013; H -2.271 -4.926 3.372; H -1.046 -3.628 5.115; H 0.098 -1.479 4.501; O -0.131 2.064 0.385; C 1.007 2.785 0.329; C 1.093 4.158 0.564; C 2.341 4.799 0.472; C 3.488 4.069 0.147; C 3.408 2.686 -0.091; C 2.171 2.044 -0.001; O 1.971 0.727 -0.205; H 0.189 4.719 0.817; H 2.409 5.874 0.656; H 4.456 4.573 0.076; H 4.299 2.105 -0.345; O -0.205 -0.029 -2.267; O 1.410 -1.747 -0.458; O -2.165 0.620 -0.279; H -1.050 -0.271 -2.681; H 0.496 -0.443 -2.799; H 1.031 -2.559 -0.832; H 2.239 -1.562 -0.929; H -2.399 1.468 -0.691; H -2.807 -0.045 -0.576", "forms_compared_with_outer_waters": {"about": "Each is from its own search, and as DFT left it. Their free energies are by ωB97M-V and the learned potential's vibrations, and are unsure by about 10 kJ/mol. ", "forms": [{"form": "[Hf(C₆H₄O₂)₂(H₂O)₃]", "spin": "singlet", "shape": "pentagonal bipyramidal", "donors": {"phenolic O of C₆H₄O₂": 4, "H₂O": 3}, "free_energy_kJ_per_mol": 0}, {"form": "[Hf(C₆H₄O₂)₂(H₂O)₄]", "spin": "singlet", "shape": "square antiprismatic", "donors": {"phenolic O of C₆H₄O₂": 4, "H₂O": 4}, "free_energy_kJ_per_mol": 17}, {"form": "[Hf(C₆H₄O₂)(C₆H₅O₂)(OH)(H₂O)₂]", "spin": "singlet", "shape": "pentagonal bipyramidal", "donors": {"phenolic OH of C₆H₅O₂": 1, "phenolic O of C₆H₅O₂": 1, "phenolic O of C₆H₄O₂": 2, "H₂O": 2, "OH": 1}, "the_ligands'_movable_protons_are_on": {"phenolic O, bound to the centre": 1}, "free_energy_kJ_per_mol": 25}, {"form": "[Hf(C₆H₄O₂)(C₆H₅O₂)(OH)(H₂O)₃]", "spin": "singlet", "shape": "pentagonal bipyramidal", "donors": {"phenolic O of C₆H₅O₂": 1, "phenolic O of C₆H₄O₂": 2, "OH": 1, "H₂O": 3}, "the_ligands'_movable_protons_are_on": {"phenolic O": 1}, "free_energy_kJ_per_mol": 37}]}, "its_clusters_with_outer_waters": [{"hydrogen_bonds_given_to_the_outer_waters": 6, "hydrogen_bonds_taken_from_them": 6, "ωB97M-V_charge_on_them_e": 0.07, "B3LYP-D4_bonds_to_the_centre_Å": {"phenolic O of C₆H₄O₂": [2.082, 2.132, 2.148, 2.208], "H₂O": [2.181, 2.236, 2.267]}, "ωB97M-V_chemical_potential_less_that_with_no_outer_waters_kJ_per_mol": -57.2}], "the_first_cluster's_B3LYP-D4_atoms_Å": "Hf 0.000 0.000 0.000; O -1.503 -1.614 0.107; C -1.931 -1.918 1.347; C -2.910 -2.871 1.634; C -3.302 -3.087 2.966; C -2.719 -2.355 4.004; C -1.730 -1.394 3.725; C -1.333 -1.179 2.403; O -0.411 -0.272 2.023; H -3.366 -3.433 0.815; H -4.070 -3.832 3.187; H -3.030 -2.523 5.038; H -1.266 -0.813 4.525; O 0.109 2.112 0.372; C 1.309 2.640 0.700; C 1.518 3.971 1.064; C 2.819 4.399 1.380; C 3.890 3.501 1.330; C 3.681 2.159 0.969; C 2.390 1.731 0.657; O 2.056 0.470 0.312; H 0.671 4.661 1.096; H 2.990 5.440 1.665; H 4.900 3.840 1.576; H 4.510 1.449 0.932; O 0.143 -0.114 -2.173; O 1.166 -1.940 -0.126; O -1.951 0.926 -0.579; H -0.660 -0.129 -2.786; H 0.924 -0.528 -2.644; H 0.707 -2.672 -0.611; H 2.099 -1.911 -0.436; H -1.963 1.819 -0.996; H -2.620 0.352 -1.025; O -3.573 -1.030 -1.548; H -2.888 -1.480 -0.998; H -4.307 -0.832 -0.915; O -3.836 0.826 2.412; H -3.293 0.112 2.796; H -4.422 1.104 3.134; O -2.982 4.792 0.442; H -2.678 4.124 1.113; H -3.931 4.630 0.335; O -0.543 -3.690 -1.291; H -1.107 -2.995 -0.866; H -0.637 -3.544 -2.244; O 0.928 1.313 3.825; H 0.435 0.739 3.191; H 1.301 2.014 3.269; O -2.301 2.597 -3.881; H -1.946 2.950 -3.031; H -1.755 3.000 -4.572; O -1.979 -0.119 -3.708; H -2.137 0.853 -3.811; H -2.674 -0.428 -3.091; O 3.654 -1.182 -0.981; H 4.515 -1.399 -0.597; H 3.265 -0.441 -0.443; O -1.925 2.921 2.104; H -2.558 2.176 2.187; H -1.211 2.591 1.511; O -1.440 3.490 -1.428; H -0.726 3.174 -0.827; H -2.032 4.032 -0.851; O 2.292 -1.125 -3.360; H 2.159 -2.031 -3.677; H 2.909 -1.208 -2.595; O -5.392 -0.376 0.409; H -4.853 0.061 1.109; H -6.036 0.295 0.137"}], "run_times": ["a search by a learned potential (OrbMol-v2, with a cheap continuum), with single points by B3LYP-D4 in C-PCM water in PySCF, 3 runs (3 to 32 atoms): 18 to 738 s each on 8 vCPUs (AMD EPYC, Intel Xeon).", "relaxation of the likeliest forms by B3LYP-D4 in C-PCM water, in PySCF, 4 runs (29 to 40 atoms): 258 to 1,620 s each on 16 vCPUs (AMD EPYC, Intel Xeon).", "a search by a learned potential (OrbMol-v2, with a cheap continuum), with single points and forces by B3LYP-D4 in C-PCM water in PySCF, 2 runs (29 to 32 atoms): 1,043 to 1,163 s each on 8 vCPUs (AMD EPYC).", "relaxation of the likeliest forms by B3LYP-D4 in C-PCM water, in PySCF, 2 runs (3 to 14 atoms): 17 to 51 s each on 4 vCPUs (AMD EPYC).", "vibrations by B3LYP-D4 in C-PCM water, in PySCF, 2 runs (3 to 14 atoms): 5 to 352 s each on 4 vCPUs (AMD EPYC).", "def2-TZVPD single points in PySCF, in four functionals in SMD water, and in ωB97M-V also in C-PCM and a vacuum, 5 runs (3 to 23 atoms): 11 to 1,159 s each on 4 vCPUs (AMD EPYC).", "def2-TZVPD single points in PySCF, in four functionals in SMD water, and in ωB97M-V also in C-PCM and a vacuum, 5 runs (26 to 29 atoms): 630 to 899 s each on 8 vCPUs (AMD EPYC, Intel Xeon).", "vibrations by B3LYP-D4 in C-PCM water, in PySCF, 2 runs (23 to 26 atoms): 736 to 1,160 s each on 16 vCPUs (AMD EPYC, Intel Xeon).", "a search for forms with more bound waters by a learned potential (OrbMol-v2, with a cheap continuum), with single points by B3LYP-D4 in C-PCM water in PySCF (32 atoms): 350 s on 8 vCPUs (AMD EPYC).", "a search of outer waters by a learned potential (OrbMol-v2, with a cheap continuum), 9 runs (50 to 73 atoms): 690 to 2,327 s each on 32 vCPUs (AMD EPYC, Intel Xeon).", "relaxation with outer waters by B3LYP-D4 in C-PCM water, in PySCF, 5 runs (50 to 59 atoms): 470 to 1,731 s each on 16 vCPUs (AMD EPYC, Intel Xeon).", "a search of outer waters by a learned potential (OrbMol-v2, with a cheap continuum), with a closed-shell stand-in for the centre, 6 runs (59 to 73 atoms): 1,865 to 3,192 s each on 32 vCPUs (AMD EPYC).", "def2-TZVPD single points in PySCF, in three functionals in SMD water, 2 runs (59 to 62 atoms): 1,054 to 1,314 s each on 32 vCPUs (AMD EPYC, Intel Xeon).", "relaxation with outer waters by B3LYP-D4 in C-PCM water, in PySCF, 10 runs (62 to 73 atoms): 1,063 to 2,200 s each on 32 vCPUs (AMD EPYC, Intel Xeon).", "vibrations with outer waters by B3LYP-D4 in C-PCM water, in PySCF, 14 runs (50 to 70 atoms): 1,084 to 6,523 s each on 32 vCPUs (AMD EPYC, Intel Xeon).", "def2-TZVPD single points in PySCF, in three functionals in SMD water, 3 runs (50 atoms): 753 to 996 s each on 16 vCPUs (AMD EPYC, Intel Xeon).", "a search by a learned potential (OrbMol-v2, with a cheap continuum), with single points and forces by B3LYP-D4 in C-PCM water in PySCF (43 atoms): 2,695 s on 16 vCPUs (AMD EPYC).", "def2-TZVPD single points in PySCF, in four functionals in SMD water, and in ωB97M-V also in C-PCM and a vacuum, 4 runs (34 to 37 atoms): 812 to 1,345 s each on 16 vCPUs (AMD EPYC, Intel Xeon).", "vibrations by B3LYP-D4 in C-PCM water, in PySCF, 3 runs (34 to 37 atoms): 1,328 to 3,173 s each on 32 vCPUs (AMD EPYC).", "a search for forms with more bound waters by a learned potential (OrbMol-v2, with a cheap continuum), with single points by B3LYP-D4 in C-PCM water in PySCF (37 atoms): 132 s on 16 vCPUs (Intel Xeon).", "def2-TZVPD single points in PySCF, in three functionals in SMD water, 4 runs (70 to 73 atoms): 902 to 1,466 s each on 60 vCPUs (AMD EPYC, Intel Xeon)."]}